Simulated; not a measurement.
{"formula": "Ge3TeSe2", "space_group": "P3m1", "property": "surface energy and band edges", "of": {"face": "(1 0 -1 0)", "terminations": ["half a plane of GeTe, with GeSe at 1.16 Å beneath it as cut", "half a plane of GeTe, with GeSe at 1.16 Å beneath it as cut"]}, "method": {"name": "r²SCAN+rVV10 on a slab, with HSE06 for the band edges that are marked so", "program": "dft", "known_error": "In our tests on ten faces, ionisation energies were on average 0.4 eV off in HSE06 and 0.8 in r²SCAN, and up to 1.1 and 1.7 too low (MgO), and seven faces' affinities 0.3 and 0.4 eV off on average, and up to 0.9 and 1.2; the surface energy is untested."}, "notes": ["The cut leaves half of one plane on each side, and a face that ends in a whole plane can have very different values.", "The slab's two sides end in the same planes, but their atoms may lie differently, so its energy and stress are their means, and any pair of numbers has one for each.", "The slab is bare and stoichiometric. A learned potential (PET-OMat) chose its cut and starting positions, from which r²SCAN+rVV10 relaxed it, with its middle held. A reconstruction may have been missed.", "The remaining notes are on the crystal's structure and ground state.", "Without spin–orbit coupling, a narrow gap in r²SCAN+rVV10 of a compound of Sb, Te, Hg or Tl can be too wide as well as too narrow.", "With spin–orbit coupling a gap in r²SCAN+rVV10 is usually too narrow, so it needn't be nearer the real one than the gap without."], "caution": "Some of these results are doubtful; see the notes after them.", "structure": {"cell": {"a": 4.007, "c": 10.456}, "sites": [["Ge", "1a", 0, 0, 0], ["Ge", "1b", "1/3", "2/3", 0.323], ["Ge", "1c", "2/3", "1/3", 0.6801], ["Te", "1a", 0, 0, 0.4702], ["Se", "1b", "1/3", "2/3", 0.8038], ["Se", "1c", "2/3", "1/3", 0.1246]], "relaxed_in": "r²SCAN+rVV10", "starting_structure": "a calculated one from the Open Quantum Materials Database", "slab": {"atoms": 84, "thickness_A": 24.3, "surface_cell": {"a": 8.01, "b": 10.46, "gamma": 90.0}}}, "values": {"mean_surface_energy_J_per_m2": 0.51, "ionisation_energy_eV": [4.67, 4.76], "electron_affinity_eV": [4.14, 4.22], "ionisation_energy_hse06_eV": [4.72, 4.81], "electron_affinity_hse06_eV": [4.03, 4.11], "mean_tensile_surface_stress_averaged_over_directions_N_per_m": 0.4, "outer_atoms_move_out_from_slab_middle_A": [{"Te": 0.07, "Ge": -0.41}, {"Te": 0.18, "Ge": -0.42}]}, "ground_state": {"method": "r²SCAN+rVV10", "program": "dft", "energy_above_hull_meV_per_atom": 55, "magnetic_order": "none"}, "notes_on_the_results": {"notes": ["The cut breaks 8.4 Ge–Se (2.65 to 3.11 Å) and 7.2 Ge–Te (2.78 to 3.19 Å) bonds per nm², besides 3.6 Ge–Se (3.09 Å) contacts, for the two new faces together.", "The values leave out spin–orbit coupling, which takes the crystal's gap from 0.53 to 0.41 eV, and can move both band edges.", "Another cut of this face gives 0.49 J/m², as the mean of its two sides.", "Another cut of this face, which the learned potential puts about as low or lower, wasn't calculated to the end or failed a check."]}, "run_times": {"this_property": ["The learned potential PET-OMat, first guess at the structure, which DFT may not use (6 atoms): 12 s on 4 vCPUs (Intel Xeon).", "The learned potential PET-OMat, screening and relaxations of candidate slabs, 6 runs (at most 128 atoms): from 22 s (1 face) to 2.7 min (13 faces) on 16 vCPUs, summing to 6.8 min.", "r²SCAN+rVV10 single point, 31 runs: from 8 s (6 atoms, 1,372 k-points) to 4.8 min (84 atoms, 35 k-points, cell with vacuum) on 16 vCPUs (AMD EPYC), summing to 42 min.", "r²SCAN+rVV10 single point, 4 runs: from 10 s (6 atoms, 196 k-points) to 18 s (6 atoms, 210 k-points) on 4 vCPUs (AMD EPYC), summing to 54 s.", "r²SCAN+rVV10 single point, 4 runs: from 31 s (12 atoms, 132 k-points) to 54 s (6 atoms, 255 k-points) on 4 vCPUs, summing to 2.8 min.", "r²SCAN+rVV10 relaxation in a fixed cell, 6 runs (cell with vacuum): from 53 s (36 atoms, 12 k-points, 6 steps) to 6.2 min (84 atoms, 9 k-points, 12 steps) on 16 vCPUs (AMD EPYC), summing to 16 min.", "r²SCAN+rVV10 single point with band energies, 3 runs (bands at 17 k-points, cell with vacuum): from 99 s (54 atoms, 15 k-points) to 5.7 min (84 atoms, 12 k-points) on 16 vCPUs (AMD EPYC), summing to 11 min.", "r²SCAN+rVV10 single point with band energies (6 atoms, 144 k-points, bands at 1 k-point): 7 s on 4 vCPUs (AMD EPYC).", "HSE06 single point with band energies, 2 runs (6 atoms, 144 k-points): 24 s (bands at 1 k-point) and 34 s (bands at 5 k-points) on 16 vCPUs (AMD EPYC).", "HSE06 single point, 3 runs (cell with vacuum): from 2.9 min (36 atoms, 6 k-points) to 3.4 min (60 atoms, 4 k-points) on 16 vCPUs (AMD EPYC), summing to 9.6 min.", "Together these used 23 vCPU-hours.", "These runs were for 11 cuts of its faces together."]}}